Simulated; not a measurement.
{"formula": "C20H15AuN2Sn", "space_group": "C2/c", "property": "Bader charges", "method": {"name": "r²SCAN+rVV10, with Bader's analysis of the density", "program": "our DFT code", "known_error": "In our tests on over 100 crystals, our DFT code's and VASP's mean charges of an element differed by 0.01 e in the median, and by about 0.3 e at most, in perchlorates, where our DFT code's match a calculation with all the electrons."}, "notes": ["Sites are numbered by element in the order of the structure's list, and are given only where an element's atoms differ by 0.05 e or more.", "A Bader charge is not an oxidation state: in a salt it's usually smaller, and in an alloy it also counts how the atoms share the space.", "Our own script averages the atoms' charges, and gives any maximum of the density on a bond between two like atoms of a non-metal or metalloid to those atoms.", "The values leave out spin–orbit coupling.", "The remaining notes are on the crystal's structure and ground state.", "The gap in r²SCAN+rVV10 is typically 20 to 30% too narrow, by our tests."], "structure": {"cell": {"a": 14.351, "b": 18.52, "c": 7.324, "beta": 113.14}, "sites": [["N", "8f", 0.1043, 0.1944, 0.5822], ["H", "4e", 0, 0.5148, 0.25], ["H", "8f", -0.0022, 0.0833, 0.9205], ["H", "8f", 0.1027, 0.3149, 0.1002], ["H", "8f", 0.1046, 0.4475, 0.1062], ["H", "8f", 0.1206, 0.0073, 0.8476], ["H", "8f", 0.1379, 0.4069, 0.639], ["H", "8f", 0.1983, 0.4883, 0.934], ["H", "8f", 0.2401, 0.1659, 0.4401], ["Au", "4c", 0.25, 0.25, 0], ["Sn", "4e", 0, 0.19, 0.25], ["C", "4e", 0, 0.3052, 0.25], ["C", "4e", 0, 0.4562, 0.25], ["C", "8f", 0.0575, 0.3434, 0.1667], ["C", "8f", 0.0582, 0.4185, 0.1682], ["C", "8f", 0.0774, 0.0852, 0.0183], ["C", "8f", 0.11, 0.1301, 0.1852], ["C", "8f", 0.1463, 0.0427, 0.9761], ["C", "8f", 0.1575, 0.2138, 0.7393], ["C", "8f", 0.2129, 0.132, 0.3087], ["C", "8f", 0.2178, 0.4097, 0.7352], ["C", "8f", 0.2487, 0.0454, 0.0992]], "relaxed_in": "r²SCAN+rVV10", "starting_structure": "a measured one from the Crystallography Open Database"}, "values": {"mean_charges_e": {"N": -1.49, "H": 0.05, "Au": 0.34, "Sn": 1.86, "C": 0.0}, "charges_of_unlike_sites_e": {"C1": -0.37, "C2": -0.06, "C3": -0.04, "C4": -0.05, "C5": -0.04, "C6": -0.4, "C7": -0.04, "C8": 0.92, "C9": -0.04, "C10": -0.05, "C11": -0.05}, "mean_basin_volumes_Å3": {"N": 20.7, "H": 6.7, "Au": 29.8, "Sn": 15.9, "C": 12.0}}, "ground_state": {"method": "r²SCAN+rVV10", "program": "our DFT code", "energy_above_hull_meV_per_atom": 254, "magnetic_order": "none"}, "notes_on_the_results": {"notes": ["The basins leave out 4% of the cell, where the density is under 0.001 electrons per bohr³."]}, "run_times": {"this_property": ["Our DFT code, r²SCAN+rVV10 single point with Bader charges (78 atoms, 45 k-points): 43 s on 16 vCPUs (AMD EPYC)."]}}